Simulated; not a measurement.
{"formula": "La5Ag2Sb", "space_group": "I4/mcm", "property": "electric field gradients and quadrupole couplings", "method": {"name": "r²SCAN", "program": "dft", "known_error": "These runs use the DFT code's usual PAW data, as the ground state did."}, "notes": ["The gradients are for atoms at rest. Vzz is the tensor's principal value of largest size. A coupling is the size of eQVzz/h, for the isotope's tabulated quadrupole moment Q (Stone, IAEA, INDC(NDS)-0833, 2021). A site's number counts its element's sites in the structure's order.", "Spin–orbit coupling is left out, which can move the gradients at and beside Sb. In our tests it moved some heavy elements' by next to nothing, and Bi's in Bi₂Se₃ by over half.", "The gradients are those of the magnetic state, whose order, uneven filling of the orbitals or slight distortion can give a site a gradient or an asymmetry that the structure's symmetry forbids. Where it makes a site's atoms differ, the largest is given. An NQR line leaves out the hyperfine field of that order, which would split it."], "caution": "Some of these results are doubtful; see the notes after them.", "values": {"sites": {"La1": {"Vzz_1e21_V_per_m2": -4.04, "asymmetry": 0.0, "isotope": "139La", "quadrupole_coupling_size_MHz": 20.1, "highest_NQR_line_MHz": 4.32}, "La2": {"Vzz_1e21_V_per_m2": 7.09, "asymmetry": 0.2, "isotope": "139La", "quadrupole_coupling_size_MHz": 35.3, "highest_NQR_line_MHz": 7.54}, "Ag": {"Vzz_1e21_V_per_m2": -4.21, "asymmetry": 0.55}, "Sb": {"Vzz_1e21_V_per_m2": -9.57, "asymmetry": 0.0, "Vzz_axis": "along c (towards a neighbouring La)", "isotope": "121Sb", "quadrupole_coupling_size_MHz": 126, "highest_NQR_line_MHz": 37.7}}}, "structure": {"cell": {"a": 8.601, "c": 13.449}, "sites": [["La", "4c", 0, 0, 0], ["La", "16l", 0.1584, 0.6584, 0.149], ["Ag", "8h", 0.37, 0.87, 0], ["Sb", "4a", 0, 0, 0.25]], "relaxed_in": "r²SCAN", "starting_structure": "a calculated one from the Alexandria database"}, "ground_state": {"method": "r²SCAN", "program": "dft", "energy_above_hull_meV_per_atom": 41, "magnetic_order": "ferromagnetic"}, "notes_on_the_results": {"notes": ["At La1, La2 and Ag, a coarser mesh of k-points may change the gradient by up to a quarter, or by 0.04 × 10²¹ V/m² where it is small.", "The remaining notes are on the crystal's structure and ground state.", "DFT often gives a metal weak moments that the real one lacks, so this one's may not be real."]}, "run_times": {"this_property": ["r²SCAN single point with electric field gradients (16 atoms, 432 k-points, spin-polarised): 6.7 min on 16 vCPUs (Intel Xeon).", "r²SCAN single point with electric field gradients on a coarser k-mesh as a check (16 atoms, 200 k-points, spin-polarised): 4.4 min on 4 vCPUs (Intel Xeon).", "Together these used 2.1 vCPU-hours."]}}